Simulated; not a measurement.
{"formula": "TaFeCoZn", "space_group": "F-43m", "property": "Bader charges", "method": {"name": "r²SCAN, with Bader's analysis of the density", "program": "our DFT code", "known_error": "In our tests on over 100 crystals, our DFT code's and VASP's mean charges of an element differed by 0.01 e in the median, and by about 0.3 e at most, in perchlorates, where our DFT code's match a calculation with all the electrons."}, "notes": ["A Bader charge is not an oxidation state: in a salt it's usually smaller, and in an alloy it also counts how the atoms share the space.", "Our own script averages the atoms' charges, and gives any maximum of the density on a bond between two like atoms of a non-metal or metalloid to those atoms.", "Electrons between the atoms, as in an electride, count as an atom's unless the density has a maximum there.", "The values leave out spin–orbit coupling.", "The remaining notes are on the crystal's structure and ground state.", "r²SCAN puts the magnetic metals Cr, Fe and Co too low in energy beside many of their compounds, so one that has been made can seem unstable, most of all where that element is among its competing phases.", "r²SCAN can give a metal moments that are too large, or that the real one lacks, and can choose the wrong order."], "caution": "The crystal's structure or ground state is in some doubt; see the notes after the results.", "values": {"mean_charges_e": {"Ta": 0.96, "Fe": -0.37, "Co": -0.56, "Zn": -0.03}, "mean_basin_volumes_Å3": {"Ta": 14.2, "Fe": 12.9, "Co": 13.2, "Zn": 12.0}}, "structure": {"cell": {"a": 5.935}, "sites": [["Ta", "4a", 0, 0, 0], ["Fe", "4c", 0.25, 0.25, 0.25], ["Co", "4d", 0.75, 0.75, 0.75], ["Zn", "4b", 0.5, 0.5, 0.5]], "relaxed_in": "r²SCAN", "starting_structure": "a calculated one from the Open Quantum Materials Database"}, "ground_state": {"method": "r²SCAN", "program": "our DFT code", "energy_above_hull_meV_per_atom": 102, "magnetic_order": "antiferromagnetic"}, "notes_on_the_results": {"notes": ["The remaining notes are on the crystal's structure and ground state.", "In its magnetic order, a distortion strains the crystal by up to 2.0%, which is averaged out in the structure that is given."]}, "run_times": {"this_property": ["Our DFT code, r²SCAN single point with Bader charges (16 atoms, 432 k-points, spin-polarised): 99 s on 16 vCPUs (AMD EPYC)."]}}